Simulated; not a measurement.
{"formula": "NbCoNi4", "space_group": "F-43m", "property": "plasma frequency and Fermi velocity", "method": {"name": "r²SCAN", "program": "The DFT code and BoltzTraP2 26.3.1", "known_error": "In our tests on 28 metals, its plasma frequencies missed the measured ones by 13% in the median and were mostly too high, most of all in the magnets Fe and FeSn, at 1.7 and 2.6 times the measured."}, "notes": ["BoltzTraP2 interpolated the bands from 104 irreducible k-points. The sums over the Fermi surface are at 300 K, without spin–orbit coupling. The plasma frequency is Drude's, unscreened. All electrons are taken to have one mean free path λ, which isn't calculated. Correlations that make electrons heavier are left out.", "These are the figures of the magnetic order that is given, and can change much with that order.", "The remaining notes are on the crystal's structure and ground state.", "r²SCAN puts the magnetic metals Cr, Fe and Co too low in energy beside many of their compounds, so one that has been made can seem unstable, most of all where that element is among its competing phases.", "r²SCAN can give a metal moments that are too large, or that the real one lacks, and can choose the wrong order."], "values": {"plasma_frequency_eV": 2.26, "rms_fermi_velocity_1e5_m_per_s": 2.5, "resistivity_times_mean_free_path_1e-16_ohm_m2": 25.9, "spin_polarisation_of_current_percent": 37}, "structure": {"cell": {"a": 6.559}, "sites": [["Nb", "4a", 0, 0, 0], ["Co", "4c", 0.25, 0.25, 0.25], ["Ni", "16e", 0.6242, 0.6242, 0.6242]], "relaxed_in": "r²SCAN", "starting_structure": "a calculated one from the Alexandria database"}, "ground_state": {"method": "r²SCAN", "program": "dft", "energy_above_hull_meV_per_atom": 46, "magnetic_order": "ferromagnetic"}, "notes_on_the_results": {"notes": ["The mean plasma frequency is 1.87 eV for the majority spin and 1.27 eV for the minority spin, which add in squares. In these sums the two spins have 0.19 and 0.18 states per eV and atom, with root-mean-square velocities of 2.90 and 2.00 × 10⁵ m/s. With one relaxation time, the current's spin polarisation is 37%, in favour of the majority spin."]}, "run_times": {"this_property": ["r²SCAN single point with band energies, 2 runs (6 atoms, 11×11×11 k-mesh, spin-polarised): 40 s (bands at 45 k-points) and 52 s (bands at 104 k-points) on 4 vCPUs (Intel Xeon).", "r²SCAN single point with band energies (6 atoms, 11×11×11 k-mesh, bands at 320 k-points, spin-polarised): 11 s on 16 vCPUs (AMD EPYC).", "BoltzTraP2, band interpolation and Boltzmann transport, 2 runs (6 atoms, 11 bands): 7 s (45 irreducible k-points) and 7 s (104 irreducible k-points) on 4 vCPUs (AMD EPYC).", "Together these used 10 vCPU-minutes."]}}